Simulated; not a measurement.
{"formula": "Sc2ZrPdO", "space_group": "P4/mmm", "property": "optical response and colour of a metal", "method": {"name": "r²SCAN", "program": "dft", "known_error": "In our tests on 21 metals, its reflectance near 633 nm missed the measured one by 4 percentage points in the median, but by 19 to 28 in copper, TiN and AuAl₂, and in an earlier test by 38 in VN."}, "notes": ["The spectrum is that of independent particles, without local fields or spin–orbit coupling. The free electrons' damping isn't calculated, but taken as 0.1 eV. The transitions between bands are smeared by 0.1 eV, and their lifetimes, which would smooth peaks and dips, are left out.", "A reflectance is a flat surface's at normal incidence, and the colour is that of its mirror reflection in daylight. They and ε are means over polarisations. The film is free-standing and has that mean ε, and the sunlight is AM1.5G. The sphere is far smaller than the wavelength, and a value for a range is a mean over photon energy. The dip is the lowest clear local minimum from 390 to 750 nm, and its place is only rough.", "The lowest plasmon is taken as the first energy at which ε₁ rises through zero with an ε₂ under 2, or under 5 if that zero is sharp. The strongest peak of energy loss can lie far higher. Over 8 eV ε₁ often grazes zero, so the plasmon can be many eV wide, and another zero could have counted. Its energy hasn't been tested against measurement."], "values": {"unscreened_plasma_energy_of_free_electrons_eV": 3.81, "polarisation_of_plasmon_and_onset": "none, as they are those of the mean ε", "lowest_plasmon_eV": 13.25, "interband_onset_eV": null, "reflectance_percent": {"450 nm": 50, "550 nm": 56, "633 nm": 46, "650 nm": 47}, "permittivity_at_633_nm": {"ε1": 2.7, "ε2": 15}, "dip_in_reflectance": {"wavelength_nm": 630, "reflectance_percent": 46}, "interband_ε2": {"0.5 eV": 38, "0.75 eV": 30, "1 eV": 27, "1.25 eV": 20, "1.5 eV": 18, "2 eV": 16, "3 eV": 6.8, "5 eV": 7.8}, "colour_CIELAB": {"L*": 78, "a*": -9, "b*": 5, "C*": 10}, "sunlight_absorbed_by_an_opaque_piece_percent": 46, "daylight_through_a_10_nm_film_percent": 26, "width_of_hyperbolic_range_eV": 0.0, "absorption_of_a_small_sphere_in_water_um2_per_um3": {"400 to 700 nm": 22, "700 to 1350 nm": 7.0}, "mean_interband_ε2_from_800_to_2500_nm": 26}, "structure": {"cell": {"a": 4.311, "c": 4.446}, "sites": [["Sc", "2e", 0, 0.5, 0.5], ["Zr", "1a", 0, 0, 0], ["Pd", "1c", 0.5, 0.5, 0], ["O", "1b", 0, 0, 0.5]], "relaxed_in": "r²SCAN", "starting_structure": "a calculated one from the Alexandria database"}, "ground_state": {"method": "r²SCAN", "program": "dft", "energy_above_hull_meV_per_atom": 126, "magnetic_order": "none"}, "notes_on_the_results": {"notes": ["The mean ε₁ first rises through zero at 1.47 eV, but with an ε₂ of 19 that is too damped to count as a plasmon. The lowest zero that is sharp, or has little loss, is the plasmon at 13.25 eV.", "Up to 8 eV, the mean ε₂ of the transitions between bands has local peaks of 20 at 2.2 eV and 9.9 at 3.7 eV. It is already over 1 at 0.3 eV, the lowest energy that is looked at, so no onset is given. A clear window, in which it stays under 1 just above the plasmon, is looked for only where the plasmon lies under 5 eV.", "At 633 nm, depending on the polarisation, it reflects 45% across c and 50% along c, a contrast of 5 points.", "Between 0.5 and 5 eV, a small sphere of it in water absorbs with its most prominent peak at 2.93 eV, where its cross-section for each volume is 39 μm² per μm³ and ε is −2.1 + 7.4i for the polarisation that absorbs most. By 5 eV that cross-section has risen further, to 60. The sphere's plasmon needs ε₁ near −3.5 and a small ε₂.", "From 3.75 eV to 4.65 eV, ε₁ is negative for one polarisation and positive for another, and that is the widest of several such stretches. But to count as hyperbolic it has to be larger in size than ε₂ in both, and no such range is 0.05 eV wide. Within that stretch it comes nearest at 3.88 eV, where ε is 1.7 + 8.9i across c and −1.7 + 10i along c."]}, "run_times": {"this_property": ["r²SCAN single point with independent-particle optics (5 atoms, 686 k-points, 76 bands, k·p interpolation between the k-points): 67 s on 4 vCPUs (Intel Xeon)."]}}